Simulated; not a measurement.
{"formula": "CrMnCo4", "space_group": "C2/m", "property": "Bader charges", "method": {"name": "r²SCAN, with Bader's analysis of the density", "program": "our DFT code", "known_error": "In our tests on over 100 crystals, our DFT code's and VASP's mean charges of an element differed by 0.01 e in the median, and by about 0.3 e at most, in perchlorates, where our DFT code's match a calculation with all the electrons."}, "notes": ["Sites are numbered by element in the order of the structure's list, and are given only where an element's atoms differ by 0.05 e or more.", "A Bader charge is not an oxidation state: in a salt it's usually smaller, and in an alloy it also counts how the atoms share the space.", "Our own script averages the atoms' charges, and gives any maximum of the density on a bond between two like atoms of a non-metal or metalloid to those atoms.", "Electrons between the atoms, as in an electride, count as an atom's unless the density has a maximum there.", "The remaining notes are on the crystal's structure and ground state.", "r²SCAN puts the magnetic metals Cr, Fe and Co too low in energy beside many of their compounds, so one that has been made can seem unstable, most of all where that element is among its competing phases.", "r²SCAN can give a metal moments that are too large, or that the real one lacks, and can choose the wrong order."], "structure": {"cell": {"a": 7.623, "b": 3.803, "c": 4.925, "beta": 101.31}, "sites": [["Cr", "2a", 0, 0, 0], ["Mn", "2c", 0, 0, 0.5], ["Co", "4i", 0.3228, 0, 0.1764], ["Co", "4i", 0.3377, 0, 0.6781]], "relaxed_in": "r²SCAN", "starting_structure": "a calculated one from the Alexandria database"}, "values": {"mean_charges_e": {"Cr": 0.62, "Mn": 0.38, "Co": -0.25}, "charges_of_unlike_sites_e": {"Co1": -0.27, "Co2": -0.22}, "mean_basin_volumes_Å3": {"Cr": 10.5, "Mn": 11.0, "Co": 12.1}}, "ground_state": {"method": "r²SCAN", "program": "our DFT code", "energy_above_hull_meV_per_atom": 159, "magnetic_order": "ferrimagnetic"}, "run_times": {"this_property": ["Our DFT code, r²SCAN single point with Bader charges (6 atoms, 1,352 k-points, spin-polarised): 32 s on 16 vCPUs (AMD EPYC)."]}}